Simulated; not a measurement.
{"formula": "HfRuP", "space_group": "Pnma", "property": "plasma frequency and Fermi velocity", "method": {"name": "r²SCAN", "program": "The DFT code and BoltzTraP2 26.3.1", "known_error": "In our tests on 28 metals, its plasma frequencies missed the measured ones by 13% in the median and were mostly too high, most of all in the magnets Fe and FeSn, at 1.7 and 2.6 times the measured."}, "notes": ["BoltzTraP2 interpolated the bands from 495 irreducible k-points. The sums over the Fermi surface are at 300 K, without spin–orbit coupling. The plasma frequency is Drude's, unscreened. All electrons are taken to have one mean free path λ, which isn't calculated. Correlations that make electrons heavier are left out."], "values": {"plasma_frequency_eV": 2.82, "rms_fermi_velocity_1e5_m_per_s": 2.74, "resistivity_times_mean_free_path_1e-16_ohm_m2": 18.2, "lowest_plasma_frequency_eV": 2.6, "highest_plasma_frequency_eV": 3.14, "resistivity_times_mean_free_path_along_best_axis_1e-16_ohm_m2": 15.5, "resistivity_times_mean_free_path_along_worst_axis_1e-16_ohm_m2": 20.8}, "structure": {"cell": {"a": 6.37, "b": 3.852, "c": 7.297}, "sites": [["Hf", "4c", 0.0238, 0.25, 0.1804], ["Ru", "4c", 0.1539, 0.25, 0.5602], ["P", "4c", 0.2734, 0.25, 0.8769]], "relaxed_in": "r²SCAN", "starting_structure": "a calculated one from the Alexandria database"}, "ground_state": {"method": "r²SCAN", "program": "dft", "energy_above_hull_meV_per_atom": 0, "magnetic_order": "none"}, "notes_on_the_results": {"notes": ["The plasma frequency is 3.14 eV along c, 2.69 along a and 2.60 along b, with a root mean square of 2.82. On their own k-mesh, these sums have 0.61 states per eV and atom at the Fermi level.", "The resistivity times λ is 15.5 × 10⁻¹⁶ Ω m² along c, 19.3 along b and 20.8 along a, with a harmonic mean of 18.2."]}, "run_times": {"this_property": ["r²SCAN single point with band energies, 5 runs (12 atoms, 240 k-points): from 11 s (bands at 84 k-points) to 19 s (bands at 320 k-points) on 16 vCPUs (AMD EPYC), summing to 76 s.", "BoltzTraP2, band interpolation and Boltzmann transport, 3 runs (12 atoms, 5 bands): from 3 s (84 irreducible k-points) to 3 s (495 irreducible k-points) on 4 vCPUs (Intel Xeon), summing to 9 s.", "Together these used 21 vCPU-minutes."]}}